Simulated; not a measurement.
{"formula": "Rb6MgF8", "space_group": "Fm-3m", "property": "band gap", "method": {"name": "HSE06, without phonons or spin–orbit coupling, but for the values that name the coupling", "program": "dft"}, "values": {"band_gap_eV": 6.79, "gap_type": "indirect", "valence_top_at": "X", "conduction_bottom_at": "Γ", "least_direct_gap_eV": 6.86, "least_direct_gap_at": "Γ", "band_gap_with_spin_orbit_eV": 6.79}, "structure": {"cell": {"a": 10.932}, "sites": [["Rb", "24d", 0, 0.25, 0.25], ["Mg", "4a", 0, 0, 0], ["F", "8c", 0.25, 0.25, 0.25], ["F", "24e", 0.1877, 0, 0]], "relaxed_in": "r²SCAN", "starting_structure": "a calculated one, made by putting other elements into a structure from the Materials Project or the Crystallography Open Database and relaxing it with the learned potential PET-OMat"}, "ground_state": {"method": "r²SCAN", "program": "dft", "energy_above_hull_meV_per_atom": 47, "band_gap_eV": 5.59, "magnetic_order": "none"}, "notes_on_the_results": {"notes": ["Spin–orbit coupling doesn't change the gap in r²SCAN on this structure, and so is taken not to change HSE06's."], "on_the_method": {"known_error": "In our tests on 19 halides to which it gave over 6 eV, HSE06 was 2 eV narrower than the measured gap on average."}}, "run_times": {"this_property": ["HSE06 single point with band energies (15 atoms, 16 k-points, bands at 2 k-points): 9 s on 16 vCPUs (Intel Xeon).", "r²SCAN+SOC single point with band energies (15 atoms, 3×3×3 k-mesh, with a search for the band edges over many further k-points): 8 s on 16 vCPUs (Intel Xeon).", "Together these used 4.5 vCPU-minutes.", "Of these, the runs added for a study of the band edges with spin–orbit coupling (methods run: r²SCAN+SOC) used 2.1 vCPU-minutes.", "A calculation may also rest on runs that weren't added for it."]}}